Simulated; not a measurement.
{"step": "MoH2Cp2* + H* → MoH2(Cp)* + CpH*", "abbreviations": {"CpH": "cyclopentadiene, C5H6", "Cp": "cyclopentadienyl, C5H5"}, "face": "hexagonal MoSi₂(10-11)", "about": "Part of a network of reactions for the thermal atomic layer deposition of MoSi2 on itself. The slab was cut from the crystal at rev-vdW-DF2's lattice (a = 4.612, c = 6.600 Å), and is 6.8 Å thick, with its lowest 45% of atoms held and Si outermost. In rev-vdW-DF2 it had the lowest surface energy, by only 0.7%, of 24 endings of 6 low-index faces that aren't polar, each in its smallest cell, at chemical potentials midway between those of the film's equilibria with its two neighbouring solids. In rev-vdW-DF2's tests of this slab with Cl, CO and an adatom, a finer k-mesh than the energies' moved an energy of adsorption by up to 0.02 eV (1.5%), a wider cell (where the site was the same) by 0.02 eV (1.3%), and more held layers by 0.03 eV (2.0%), where the percentages are of those energies' mean size. The solid MoSi2 of a cycle's reactions is the usual form, against which this one's static energy is +0.028 eV an atom in rev-vdW-DF2. The film is taken to be this form of the crystal, though it may grow in another, or be amorphous.", "method": "Plane-wave PAW DFT in our DFT code. rev-vdW-DF2 made the structures and vibrations, from starts that learned potentials proposed, and r²SCAN+rVV10, optB88-vdW and RPBE are single points on those structures. optB88-vdW is close kin to rev-vdW-DF2, so their agreement shows little, and RPBE has no dispersion, so it binds large fragments too weakly. A star marks what is adsorbed. Each fragment is alone in its cell on a clean face, where a film that grows is crowded and rough. Energies are electronic, with no zero-point energy unless they say so. The slab is Mo30Si70, with its lowest 45 atoms held, in a cell of 1.78 nm² by 25 Å, with a dipole correction. Its k-mesh is 2×2 shifted for structures and 2×2 shifted for energies, which are extrapolated from a Gaussian smearing of 0.2 eV. Each energy had a search for lower electronic states. rev-vdW-DF2's also tested for a magnet, and the other methods have spin only where it found one. Wavenumbers are with the slab held still, so by the reduced mass the stretch of a bond to one of its atoms is too low, by up to about half where that atom is much the lighter. Reactants and products are each at their lowest found, and apart, from runs that aren't among those timed here. For a metal complex that any cycle doses, a whole silane, H2, O2, O3 and N2O, that is only among the forms in which it lands from the gas. Atoms count as bonded within 1.22 times the sum of their covalent radii plus 0.1 Å, and hollows of different stacking aren't told apart.", "search": "The learned potential PET-MAD began 64 scans, and refined the lowest. Another learned potential climbed from 32 copies of the lowest tops. DFT tried 1 of the lowest paths, and a lower one may exist. Moves between sites and conformers are taken to be faster than the step. One calculator jumped between all these structures, which is the likely cause of any warning on its trajectory's energy.", "known_errors": ["Against 15 barriers of small molecules on Ru, Rh, Ir and NiAl, derived from measurements (three are those of functionals that match molecular beams, one of them RPBE), the mean absolute error was 0.41 eV (46% of the mean size) in rev-vdW-DF2, 0.50 (55%) in r²SCAN+rVV10, 0.35 (39%) in optB88-vdW and 0.16 (18%) in RPBE. On average rev-vdW-DF2 put the 7 from the gas 0.56 eV (77%) too low, the 5 splittings on the surface 0.29 eV (31%) too low and the 3 recombinations 0.28 eV (22%) too high. In rev-vdW-DF2, 29 differences between them of over 0.2 eV (0.87 on average) were 58% off, and 86% had the right sign. So rev-vdW-DF2 missed our pass mark (0.2 eV and 25%, with differences under 50% off and 85% right in sign). RPBE met it. Trends between faces are barely tested. No measured case had a halogen, a precursor or a large ligand, or was on Mo or a silicide.", "In all 26 whole reactions that were checked against tabulated enthalpies (of metal halides, carbonyls and RuO₄), all four methods put the way from the gaseous precursor to the film too far uphill, by a mean 1.6 to 1.9 eV a molecule (47% to 57% of the mean size). Their spread doesn't show this error, and how it's shared among the steps is unknown.", "A random 162 steps were searched again on PET-MAD alone, about three times as hard and from another seed. In rev-vdW-DF2 its top was over 0.1 eV lower (about 14% of a typical barrier) in 24, and that much higher in 11. Only 10 of the lower ones were converged saddles that lead to the products, and those were at most 0.5 eV lower.", "As a test of the program alone, VASP made r²SCAN+rVV10 single points on the same structures for 1099 steps of smaller fragments without spin. Its barriers differed from our DFT code's by a mean 0.004 eV (0.6% of their mean size), and by at most 0.03."], "outcome": "The top is a saddle that was converged on DFT's forces, with a negative curvature along its mode. DFT relaxations from its two sides gave the structures before and after it. Those could stop at 0.05 eV/Å, so either may be a shelf and no true minimum. It's the highest point of a path of several stages, not all of which DFT followed.", "top_above_the_reactants_eV": {"rev-vdW-DF2": 1.28, "r²SCAN+rVV10": 1.32, "optB88-vdW": 1.39, "RPBE": 1.58, "range": "0.30 eV, 22% of their mean size (0.11 eV without RPBE)"}, "reaction_energy_eV": {"rev-vdW-DF2": -1.86, "r²SCAN+rVV10": -2.06, "optB88-vdW": -1.66, "RPBE": -1.7, "range": "0.40 eV, 22% of their mean size (0.40 eV without RPBE)", "signs": "agree"}, "rates": {"about": "By transition-state theory, at kT/h over the highest in free energy of the top and the two sides, with no tunnelling, diffusion or count of equivalent paths. Where two fragments meet, a constant is per site, and is to be multiplied by both coverages. The adsorbate's atoms vibrate harmonically on a rigid slab, with imaginary modes and those under 50 cm⁻¹ raised to that, which understates the entropy of what is loosely bound.", "°C": [200, 300, 400], "forward": {"rev-vdW-DF2_zero_point_change_to_the_top_eV": -0.11, "rev-vdW-DF2_prefactor_over_the_top_at_300_°C_per_s": "3.4e+12", "log10_rate_constant_per_s": {"rev-vdW-DF2": [0.0, 2.2, 3.8], "r²SCAN+rVV10": [-0.4, 1.9, 3.5], "optB88-vdW": [-1.2, 1.2, 3.0], "RPBE": [-3.2, -0.4, 1.6], "range": [3.2, 2.6, 2.2], "range_without_RPBE": [1.2, 1.0, 0.8]}}, "backward": {"rev-vdW-DF2_zero_point_change_to_the_top_eV": -0.2, "rev-vdW-DF2_prefactor_over_the_top_at_300_°C_per_s": "1.4e+13", "log10_rate_constant_per_s": {"rev-vdW-DF2": [-18.3, -12.8, -8.8], "r²SCAN+rVV10": [-20.8, -14.8, -10.6], "optB88-vdW": [-17.4, -12.0, -8.2], "RPBE": [-19.8, -14.0, -9.9], "range": [3.4, 2.8, 2.4], "range_without_RPBE": [3.4, 2.8, 2.4]}}}, "in_rev-vdW-DF2": {"apart": {"MoH2Cp2*": "H to 1 Si", "H*": "H to 1 Mo and 1 Si", "MoH2(Cp)*": "Mo to 1 Mo and 4 Si; H to 1 Mo", "CpH*": "C to 1 Si (×2)"}, "along_the_path": {"before": {"eV_against_the_top_on_the_structures_mesh": -0.66, "parting_Mo1–C6_Å": 2.33, "forming_C6–H24_Å": 2.5, "bonded": "Mo to 1 Mo and 2 Si; H to 1 Mo; H to 1 Si (×2)"}, "top": {"eV_against_the_top_on_the_structures_mesh": 0.0, "parting_Mo1–C6_Å": 2.45, "forming_C6–H24_Å": 1.53, "bonded": "Mo to 1 Mo and 2 Si; H to 1 Mo; H to 1 Si (×2)"}, "after": {"eV_against_the_top_on_the_structures_mesh": -1.83, "parting_Mo1–C6_Å": 5.32, "forming_C6–H24_Å": 1.11, "bonded": "Mo to 2 Mo and 3 Si; H to 1 Mo and 1 Si"}}, "at_the_top": {"bonds_to_the_slab_Å": {"Mo1–Si(s)": [2.42, 2.51], "Mo1–Mo(s)": [3.3], "H22–Mo(s)": [1.97], "H23–Si(s)": [1.83], "H24–Si(s)": [1.7]}, "own_bonds_Å": {"C2–C4": 1.37, "Mo1–C6": 2.45, "C4–C6": 1.47, "Mo1–H7": 1.92, "C6–C8": 1.45, "C2–C10": 1.45, "C8–C10": 1.38, "Mo1–C12": 2.29, "Mo1–C14": 2.29, "C12–C14": 1.43, "Mo1–C16": 2.31, "C14–C16": 1.43, "Mo1–C18": 2.34, "C16–C18": 1.42, "Mo1–C20": 2.32, "C12–C20": 1.44, "C18–C20": 1.42, "Mo1–H22": 1.91, "Mo1–H23": 1.74}, "bader_charge_e": -0.38, "bader_charges_e": {"Mo1": 0.91, "C2": -0.05, "C4": -0.05, "C6": -0.21, "C8": -0.06, "C10": -0.05, "C12": -0.14, "C14": -0.13, "C16": -0.11, "C18": -0.1, "C20": -0.12}, "work_function_eV": {"clean": 5.08, "with_it": 4.42}, "d_band_centre_of_the_bonded_atoms_when_clean_eV": -0.18, "largest_move_of_a_slab_atom_Å": 0.2, "wavenumbers_cm-1": "1039i 51 63 76 90 93 119 129 135 159 183 224 308 362 378 384 553 569 592 594 609 652 698 715 730 785 805 812 820 831 842 851 854 860 871 880 917 928 933 951 991 997 1005 1030 1042 1051 1066 1099 1106 1142 1193 1241 1278 1343 1356 1365 1398 1404 1412 1503 1544 1712 2444 3112 3112 3122 3124 3134 3135 3140 3142 3152", "structure_Å": "Mo1 0.00 0.00 1.38; C2 2.68 -1.88 4.13; H3 3.39 -1.74 4.95; C4 2.63 -1.15 2.98; H5 3.30 -0.34 2.67; C6 1.58 -1.72 2.14; H7 1.29 -1.39 1.09; C8 0.96 -2.80 2.90; H9 0.11 -3.39 2.58; C10 1.66 -2.90 4.08; H11 1.46 -3.63 4.87; C12 -1.97 0.88 2.16; H13 -2.85 1.06 1.54; C14 -0.93 1.82 2.43; H15 -0.86 2.83 2.03; C16 -0.02 1.21 3.36; H17 0.88 1.66 3.77; C18 -0.51 -0.10 3.66; H19 -0.02 -0.82 4.30; C20 -1.71 -0.30 2.93; H21 -2.31 -1.21 2.93; H22 -0.74 -1.64 0.74; H23 1.54 0.77 1.61; H24 2.50 -2.34 1.09; Mo(s) 1.28 -0.32 -1.64; Si(s) -1.11 0.44 -0.72; Si(s) 1.31 1.68 0.04; Mo(s) -1.30 -2.12 -1.09; Si(s) 2.92 -2.31 -0.55"}}, "notes": ["MoH2Cp2* is taken as it lands from the gas, with no full bond from its Mo to the slab. A form with one may be much lower, and may be the one in which it lands on another face.", "Whatever has over nine atoms other than H is in a wider cell than the rest. Each energy is taken against its own cell's clean slab."], "run_times": ["a search for a fragment's poses with the learned potential PET-MAD (123 atoms): 1,763 s on 16 vCPUs (AMD EPYC).", "a search for a step's saddles with the learned potential PET-MAD (124 atoms): 8,789 s on 16 vCPUs (Intel Xeon).", "rev-vdW-DF2 search for a saddle and its ends in our DFT code, with the learned potential PET-MAD choosing the steps (124 atoms): 1,629 s on 16 vCPUs (Intel Xeon).", "rev-vdW-DF2 relaxation of a slab in our DFT code (100 atoms): 159 s on 16 vCPUs (Intel Xeon).", "rev-vdW-DF2 single point on a slab in our DFT code, with a search for lower electronic states, 3 runs (100 to 124 atoms): 22 to 228 s each on 16 vCPUs (AMD EPYC, Intel Xeon).", "r²SCAN+rVV10 single point on a slab in our DFT code, with a search for lower electronic states, 2 runs (100 to 124 atoms): 117 to 483 s each on 16 vCPUs (AMD EPYC, Intel Xeon).", "optB88-vdW single point on a slab in our DFT code, with a search for lower electronic states, 2 runs (100 to 124 atoms): 34 to 168 s each on 16 vCPUs (AMD EPYC, Intel Xeon).", "RPBE single point on a slab in our DFT code, with a search for lower electronic states, 2 runs (100 to 124 atoms): 27 to 38 s each on 16 vCPUs (AMD EPYC).", "searches for saddles and their ends with a learned potential, and not DFT (124 atoms): 32 s on one shared H100.", "rev-vdW-DF2 force constants of an adsorbate by finite differences in our DFT code, 4 runs (124 atoms): 837 to 1,550 s each on 16 vCPUs (AMD EPYC, Intel Xeon)."]}